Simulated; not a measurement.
{"formula": "Y3BiO6", "space_group": "Cmc2_1", "property": "refractive index and optical absorption", "method": {"name": "r²SCAN by independent particles, moved to HSE06's gap, without excitons, local fields, phonons or spin–orbit coupling", "program": "dft", "known_error": "In our tests on 54 crystals with direct gaps over 1.2 eV, it missed the refractive index measured below the gap by 3% on average, while Abbe numbers were about a quarter too high, and absorption near the edge was often only half the measured."}, "notes": ["If p, d or f levels of Bi form a band edge, spin–orbit coupling mixes them, which can brighten a weak or forbidden transition, though not one that parity forbids, and can shrink the spread between polarisations.", "The onsets share the error of HSE06's gap. In our tests on 56 compounds of Tl, Pb or Bi, HSE06 without spin–orbit coupling missed the measured gap by 0.5 eV on average, and was usually too wide.", "The remaining notes are on the crystal's structure and ground state.", "With spin–orbit coupling a gap in r²SCAN is usually too narrow, so it needn't be nearer the real one than the gap without."], "caution": "Some of these results are doubtful; see the notes after them.", "structure": {"cell": {"a": 8.876, "b": 11.233, "c": 5.795}, "sites": [["Y", "4a", 0, 0.0999, 0], ["Y", "8b", 0.1956, 0.3942, 0.0501], ["Bi", "4a", 0, 0.3213, 0.5672], ["O", "4a", 0, 0.2788, 0.165], ["O", "4a", 0, 0.4783, 0.8132], ["O", "8b", 0.1629, 0.0196, 0.2705], ["O", "8b", 0.1678, 0.2321, 0.7713]], "relaxed_in": "r²SCAN", "starting_structure": "a calculated one from the Alexandria database"}, "values": {"refractive_index_at_long_wavelengths": 2.16, "electronic_permittivity": 4.68, "refractive_index_at_589_nm": 2.26, "refractive_index_at_589_nm_by_polarisation": {"along a": 2.21, "along b": 2.27, "along c": 2.29}, "birefringence_at_long_wavelengths": 0.089, "birefringence_at_589_nm": 0.087, "abbe_number": null, "onset_of_direct_absorption_at_1_per_μm_eV": 2.81, "onset_above_band_gap_eV": 0.08, "onset_of_direct_absorption_at_10_per_μm_eV": 3.58, "direct_absorption_at_589_nm_per_μm": 0, "efficiency_of_an_ideal_solar_cell_0.5_μm_thick_by_direct_absorption_percent": 6.6}, "ground_state": {"method": "r²SCAN", "program": "dft", "energy_above_hull_meV_per_atom": 96, "magnetic_order": "none"}, "notes_on_the_results": {"notes": ["Every transition is moved up by 0.59 eV, which makes the least direct gap 2.73 eV, as in HSE06. That is also its band gap.", "The transition across r²SCAN's least direct gap, at Γ, is weak: its Kane energy 2|p|²/m is 0.45 eV, as a mean over polarisations (1.4 along a, 0.00 along b and 0.00 along c). The first transition at that point whose mean Kane energy is 1 eV or more lies 2.35 eV higher.", "Some polarisation reaches 1 per μm at 2.74 eV, and at 3.21 eV all of them do, a spread of 0.48 eV. By axis, it is first reached at 2.74 eV along a, 3.21 eV along b and 3.20 eV along c.", "Up to 10 eV, the mean ε₂, smoothed, has peaks of 2.4 at 3.8 eV, 2.1 at 4.4 eV and 5.6 at 8.3 eV.", "The mean index rises by 0.0886 from 656 to 486 nm, for an Abbe number of 14.2, which doesn't count, since the crystal absorbs at or near those wavelengths.", "Sunlight (AM1.5G) offers 3.7 mA/cm² above the band gap of 2.73 eV, of which a film 500 nm thick on a mirror, with no reflection at its front, absorbs 3.0. With only the radiative loss of a perfect absorber with that gap, a film's efficiency would be 6.6%.", "Spin–orbit coupling, which is left out, narrows the least direct gap by 0.37 eV, and may move the onsets by as much. A solar cell's efficiency could be far from this one.", "The remaining notes are on the crystal's structure and ground state.", "Without spin–orbit coupling, a wide gap in r²SCAN of an oxide of Bi is typically within about 10% of the measured edge of absorption."]}, "run_times": {"this_property": ["HSE06 single point with band energies (20 atoms, 36 k-points, bands at 5 k-points): 49 s on 16 vCPUs (AMD EPYC).", "r²SCAN single point with independent-particle optics, 2 runs (20 atoms, 75 k-points): 38 s (1 k-point for the optics, 59 empty bands) and 8.1 min (92 empty bands) on 4 vCPUs (AMD EPYC).", "Together these used 48 vCPU-minutes."]}}